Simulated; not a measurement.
{"subject": "GaSb with Ge on 6.25% of the Sb sites (1.1×10²¹ cm⁻³)", "series": ["Dopants on 6.25% of the Sb sites of GaSb (1.1×10²¹ cm⁻³)", "Ge on Sb in GaSb"], "host": {"name": "GaSb", "space_group": "F-43m", "conventional_vectors_ang": {"a": [0.0, 0.0, -6.105], "b": [0.0, 6.105, 0.0], "c": [6.105, 0.0, 0.0]}, "about": "Its lattice was relaxed beforehand in our DFT code, with r²SCAN+rVV10.", "conduction_edge_at": "Γ", "valence_edge_at": "Γ"}, "cell": {"about": "One neutral dopant in a periodic cell with the undoped lattice, so the dopants form an ordered array, all of them substitutional, with no pairs, clusters or compensating defects. It doesn't show whether so much can be dissolved, or how much of it would be active in a real sample. In particular, one neutral dopant can't form a negative DX centre by taking another's electron.", "formula": "Ga16Sb15Ge", "nearest_dopants_apart_ang": 10.6, "vectors_ang": [[-6.105, 6.105, 6.105], [6.105, -6.105, 6.105], [6.105, 6.105, -6.105]]}, "structure": {"method": "r²SCAN in VASP 6.6.1 (our patched build), on a k-mesh of 3×3×3, through Γ, with our own optimiser. PBEsol first relaxed 6 starts with no symmetry in a cell of 64 atoms: the dopant on its site, with its neighbours moved out or in, with a bond broken in either of two ways, and shaken. r²SCAN then relaxed the lowest few there, each with the symmetry that it nearly had, and the best once more with no symmetry and a bond stretched. The lowest, and up to three others that might be lower at this concentration, were then relaxed in this cell. A form with less symmetry is taken only if it's lower by about 0.03 eV. In r²SCAN, a dopant whose valence differs from the replaced atom's began with a moment, and unless one is given lost it, or was lower without it. A hybrid's own relaxation, which wasn't run, might trap a carrier that this leaves free.", "site": "Sb site, beside 4 Ga", "point_group": "-43m", "keeps_the_site's_symmetry": true, "dopant's_move_ang": 0.0, "bonds_ang": ["Ga 2.460", "Ga 2.460", "Ga 2.460", "Ga 2.460"], "the_replaced_atom's_bonds_ang": ["Ga 2.643", "Ga 2.643", "Ga 2.643", "Ga 2.643"], "atoms_near_the_dopant_ang": ["Ge 0.000 0.000 0.000", "Ga -1.421 1.421 1.421", "Ga -1.420 -1.420 -1.420", "Ga 1.420 1.421 -1.420", "Ga 1.420 -1.420 1.421"]}, "lattice_strain": {"method": "r²SCAN in VASP 6.6.1 (our patched build): the doped cell's stress, less the undoped cell's and corrected for the plane waves' cutoff and the forces left on its atoms, over the host's stiffness. This is the strain that would free the cell, to first order, averaged over the dopant's orientations. It includes the free carriers' own effect. The bands below are at the undoped lattice, and the gap's further change is the undoped host's under this strain, in r²SCAN.", "known_error": "Against measured lattices, for 17 dopants in Si, Ge, diamond, GaAs, GaSb and two oxides, the median error in the strain over the dopants' density was 0.25 Å³, or 9%, with every sign right, which passed our check. In those oxides, Nb's in SrTiO₃ was 1% too large, and Sn's in In₂O₃ 37% too small. It has no layered host.", "mean_linear_strain_percent": -0.472, "linear_strain_over_the_dopants'_density_ang3": -4.3, "gap's_further_change_eV": 0.108}, "bands": {"method": "Each method is a self-consistent run in VASP 6.6.1 (our patched build) on the structure above, with a Gaussian smearing of 0.08 eV and no spin–orbit coupling. Our own script unfolds its orbitals by projecting them on the host's Bloch states. A doped cell's band edge is where most of the weight of the host's edge state has gone, so the dopant's own states may lie in the gap beyond it. Where the dopant splits degenerate states, an edge or valley is the mean of those that fold onto one k-point of the cell. Changes are from the same cell with no dopant, and an edge's own shift is against the mean potential at the cores of the host's atoms beyond the dopant's neighbours. A share on an atom is that of the weight within all the atoms' spheres. Carriers count as free where over half of their orbital (or 35%, if that gives a whole number of them) lies on the host's few states nearest the edge, or nearly all on its nearest dozen, and the edge itself holds some. Two filled orbitals that share one such state evenly count as one. The plane waves reach 430 eV, with the PAW files Ga_d_GW, Ge_d_GW and Sb_GW. The undoped host's Fermi surface for that many carriers comes from fine k-meshes of its primitive cell, in the same method, at 0 K, and gives the rigid bands' values. The unfolded band's shift and slope at 4 pairs of k-points then give the values with the dopant, and those with the same carriers in a uniform background in its place. Those points lie away from the array's Bragg planes, on HSE06's surface for the nearest of 0.5, 1, 2 or 3 carriers in the cell. An ordered array also slows an orbital just by mixing in the host's states that it folds nearby, as a random alloy wouldn't. So the slope is divided by that which the same mixture of up to 14 of the nearest would have in the rigid bands. The Fermi level and the edges keep the array's repulsion between those states, except among nearly level ones, whose mean is taken. The optical mass is ne²/ε₀ωp², with ωp unscreened, so a measured plasma edge lies lower by about √ε∞. It has no enhancement by phonons. None of these functionals has the carriers' dynamical screening, which narrows a real doped crystal's gap, and only the hybrid has part of their exchange. The absorption edge is the lowest vertical transition that the carriers don't block, whether or not it's allowed, with no excitons or band tails. The band that holds no carriers is taken to shift as its edge does. The array folds host states near the valence edge onto each other, and the dopant's self-consistent potential mixes them. The scattering potential is the root-mean-square matrix element between those that first become nearly level, about 0.32 eV from the edge and 0.73 Å⁻¹ apart, times the cell's volume. Where a second band is nearly level at the same wavevector, the mean includes the element with it too, which may be zero by symmetry. In the Born approximation the rate of scattering between them goes as its square. It isn't a mobility, and says nothing of scattering between other states. It's left out where the dopant mixes them strongly with further levels.", "known_error": "The masses missed our check against measured plasma energies: for 10 pairs of host and dopant, HSE06's median error was 32%, and the meta-GGAs' 19 to 34%. In HSE06, Mo in In₂O₃ got no mass, and counts as a miss. P in Ge was within 1%, Sn in In₂O₃ about 10% too light, C in GaAs 45% too heavy, and Nb in SrTiO₃ 65% too light. Two labs' masses for Al in ZnO themselves differ by a factor of 1.8. The rise of the absorption edge, or of the Fermi level over the valence edge, missed our check: for 10 donors in oxides and GaN, HSE06's was always above the measured one, by a median of 0.24 eV, or 82%, and the meta-GGAs' by 0.23 to 0.29 eV. It had the right order in 39 of the 41 pairs of one lab's samples that differ by over 0.05 eV. The gap's narrowing by carriers missed our check: for Si in β-Ga₂O₃ and Zn in GaAs, HSE06 gave only about 12% of that inferred from measurements, and the meta-GGAs about 5%. In our tests on F in ZnO and Al in Si, a cutoff of 620 eV with finer grids moved the meta-GGAs' change of gap, Fermi level and mass by at most 1%. For Al in 54 atoms of Si, a finer k-mesh moved HSE06's by 3%, 1% and under 1%. The array's shape matters. For 147 dopants in two shapes of cell, scaled to one concentration, r²SCAN's change of gap differed by a median of 0.012 eV (28% of it), and for one in ten by over 0.04 eV, or more than its own size. Between two shapes of cell, for 120 donors and acceptors in r²SCAN, the dopant's effect on the Fermi level differed by a median of 0.006 eV (2% of its depth), and for one in ten by over 0.04 eV (9%). Its effect on the mass differed by under 4% of the mass for nine in ten. ", "HSE06, a screened hybrid": {"k_mesh": "2×2×2, shifted off Γ", "spin": "It was run without spin.", "outcome": "Each dopant gives 1 free hole to the host's valence band, or 1.1×10²¹ cm⁻³.", "undoped_gap_eV": 0.838, "gap_change_eV": -0.093, "conduction_edge": {"shift_eV": 0.026, "weight_kept_percent": 99, "on_the_dopant_percent": 3.3}, "valence_edge": {"shift_eV": 0.119, "weight_kept_percent": 99, "on_the_dopant_percent": 4.0}, "next_valleys": [{"band": "conduction", "at": "L", "from_the_edge_when_undoped_eV": 0.178, "change_eV": 0.024}, {"band": "conduction", "at": "0.81 of the way from Γ to X", "from_the_edge_when_undoped_eV": 0.527, "change_eV": 0.037}], "free_holes": {"with_the_dopant": {"fermi_level_below_the_valence_edge_eV": 0.384, "fermi_level_below_the_conduction_edge_eV": 1.129, "absorption_edge's_rise_eV": 0.584, "optical_mass_in_electron_masses": 0.342, "unscreened_plasma_energy_eV": 2.1}, "undoped_in_a_uniform_background": {"gap_change_eV": -0.028, "fermi_level_below_the_valence_edge_eV": 0.388, "absorption_edge's_rise_eV": 0.653, "optical_mass_in_electron_masses": 0.344, "unscreened_plasma_energy_eV": 2.1}, "undoped_with_rigid_bands": {"fermi_level_below_the_valence_edge_eV": 0.386, "absorption_edge's_rise_eV": 0.679, "optical_mass_in_electron_masses": 0.344, "unscreened_plasma_energy_eV": 2.1, "states_at_the_fermi_level_per_eV_cm3": 4.7e+21}}, "band_at_the_fermi_surface": {"slope_over_the_undoped_band's": 1.01, "at_each_pair_of_k_points": [1.02, 1.0, 1.01, 1.0], "with_only_the_seven_nearest_put_down_to_the_array": 1.01, "with_the_array's_own_slowing": 1.0, "weight_kept_percent": 98, "on_the_dopant_percent": 4.5, "mostly_in_its_shell": "p", "on_the_replaced_atom_when_undoped_percent": 4.8}, "scattering_potential_for_holes_eV_ang3": 39.0}, "r²SCAN, a meta-GGA": {"k_mesh": "6×6×6, shifted off Γ", "spin": "It was run without spin.", "outcome": "Each dopant gives 1 free hole to the host's valence band, or 1.1×10²¹ cm⁻³.", "gap_change_eV": -0.061, "conduction_edge": {"shift_eV": 0.038, "weight_kept_percent": 99, "on_the_dopant_percent": 3.2}, "valence_edge": {"shift_eV": 0.099, "weight_kept_percent": 99, "on_the_dopant_percent": 4.1}, "next_valleys": [{"band": "conduction", "at": "L", "from_the_edge_when_undoped_eV": 0.195, "change_eV": 0.024}, {"band": "conduction", "at": "0.81 of the way from Γ to X", "from_the_edge_when_undoped_eV": 0.559, "change_eV": 0.037}], "free_holes": {"with_the_dopant": {"fermi_level_below_the_valence_edge_eV": 0.381, "fermi_level_below_the_conduction_edge_eV": 0.824, "absorption_edge's_rise_eV": 0.625, "optical_mass_in_electron_masses": 0.343, "unscreened_plasma_energy_eV": 2.1}, "undoped_in_a_uniform_background": {"gap_change_eV": 0.001, "fermi_level_below_the_valence_edge_eV": 0.385, "absorption_edge's_rise_eV": 0.692, "optical_mass_in_electron_masses": 0.345, "unscreened_plasma_energy_eV": 2.1}, "undoped_with_rigid_bands": {"fermi_level_below_the_valence_edge_eV": 0.388, "absorption_edge's_rise_eV": 0.693, "optical_mass_in_electron_masses": 0.343, "unscreened_plasma_energy_eV": 2.1, "states_at_the_fermi_level_per_eV_cm3": 4.8e+21}, "rigid_bands'_change_with_spin_orbit_coupling": {"fermi_level's_depth_eV": 0.197, "optical_mass_percent": 30}}, "band_at_the_fermi_surface": {"slope_over_the_undoped_band's": 1.0, "at_each_pair_of_k_points": [1.01, 0.99, 1.0, 1.0], "with_only_the_seven_nearest_put_down_to_the_array": 1.0, "with_the_array's_own_slowing": 0.99, "weight_kept_percent": 97, "on_the_dopant_percent": 4.7, "mostly_in_its_shell": "p", "on_the_replaced_atom_when_undoped_percent": 4.7}, "scattering_potential_for_holes_eV_ang3": 37.0}, "TASK, a meta-GGA made for band gaps": {"k_mesh": "6×6×6, shifted off Γ", "spin": "It was run without spin.", "outcome": "Each dopant gives 1 free hole to the host's valence band, or 1.1×10²¹ cm⁻³.", "gap_change_eV": -0.058, "conduction_edge": {"shift_eV": 0.055, "weight_kept_percent": 99, "on_the_dopant_percent": 3.1}, "valence_edge": {"shift_eV": 0.113, "weight_kept_percent": 99, "on_the_dopant_percent": 4.3}, "next_valleys": [{"band": "conduction", "at": "L", "from_the_edge_when_undoped_eV": 0.225, "change_eV": 0.018}, {"band": "conduction", "at": "0.81 of the way from Γ to X", "from_the_edge_when_undoped_eV": 0.683, "change_eV": 0.029}], "free_holes": {"with_the_dopant": {"fermi_level_below_the_valence_edge_eV": 0.408, "fermi_level_below_the_conduction_edge_eV": 1.238, "absorption_edge's_rise_eV": 0.646, "optical_mass_in_electron_masses": 0.33, "unscreened_plasma_energy_eV": 2.14}, "undoped_in_a_uniform_background": {"gap_change_eV": 0.002, "fermi_level_below_the_valence_edge_eV": 0.412, "absorption_edge's_rise_eV": 0.711, "optical_mass_in_electron_masses": 0.332, "unscreened_plasma_energy_eV": 2.14}, "undoped_with_rigid_bands": {"fermi_level_below_the_valence_edge_eV": 0.415, "absorption_edge's_rise_eV": 0.712, "optical_mass_in_electron_masses": 0.33, "unscreened_plasma_energy_eV": 2.14, "states_at_the_fermi_level_per_eV_cm3": 4.5e+21}}, "band_at_the_fermi_surface": {"slope_over_the_undoped_band's": 1.0, "at_each_pair_of_k_points": [1.0, 1.0, 1.0, 1.0], "with_only_the_seven_nearest_put_down_to_the_array": 1.0, "with_the_array's_own_slowing": 0.99, "weight_kept_percent": 97, "on_the_dopant_percent": 4.9, "mostly_in_its_shell": "p", "on_the_replaced_atom_when_undoped_percent": 4.8}, "scattering_potential_for_holes_eV_ang3": 42.0}, "LAK, a meta-GGA made for gaps and bonding": {"k_mesh": "6×6×6, shifted off Γ", "spin": "It was run without spin.", "outcome": "Each dopant gives 1 free hole to the host's valence band, or 1.1×10²¹ cm⁻³.", "gap_change_eV": -0.07, "conduction_edge": {"shift_eV": 0.037, "weight_kept_percent": 99, "on_the_dopant_percent": 3.0}, "valence_edge": {"shift_eV": 0.108, "weight_kept_percent": 99, "on_the_dopant_percent": 4.1}, "next_valleys": [{"band": "conduction", "at": "L", "from_the_edge_when_undoped_eV": 0.132, "change_eV": 0.027}, {"band": "conduction", "at": "0.81 of the way from Γ to X", "from_the_edge_when_undoped_eV": 0.467, "change_eV": 0.042}], "free_holes": {"with_the_dopant": {"fermi_level_below_the_valence_edge_eV": 0.382, "fermi_level_below_the_conduction_edge_eV": 1.065, "absorption_edge's_rise_eV": 0.603, "optical_mass_in_electron_masses": 0.349, "unscreened_plasma_energy_eV": 2.08}, "undoped_in_a_uniform_background": {"gap_change_eV": -0.01, "fermi_level_below_the_valence_edge_eV": 0.387, "absorption_edge's_rise_eV": 0.668, "optical_mass_in_electron_masses": 0.351, "unscreened_plasma_energy_eV": 2.08}, "undoped_with_rigid_bands": {"fermi_level_below_the_valence_edge_eV": 0.388, "absorption_edge's_rise_eV": 0.68, "optical_mass_in_electron_masses": 0.349, "unscreened_plasma_energy_eV": 2.08, "states_at_the_fermi_level_per_eV_cm3": 4.7e+21}}, "band_at_the_fermi_surface": {"slope_over_the_undoped_band's": 1.0, "at_each_pair_of_k_points": [1.0, 1.0, 1.0, 1.0], "with_only_the_seven_nearest_put_down_to_the_array": 1.0, "with_the_array's_own_slowing": 0.99, "weight_kept_percent": 97, "on_the_dopant_percent": 4.7, "mostly_in_its_shell": "p", "on_the_replaced_atom_when_undoped_percent": 4.7}, "scattering_potential_for_holes_eV_ang3": 38.0}}, "run_times": ["PBEsol relaxation of a doped cell in VASP, 6 runs (64 atoms): 141 to 275 s each on 16 vCPUs (AMD EPYC, Intel Xeon).", "r²SCAN relaxation of a doped cell in VASP, 2 runs (64 atoms): 679 to 6,395 s each on 32 vCPUs (AMD EPYC).", "r²SCAN relaxation of a doped cell in VASP (32 atoms): 901 s on 16 vCPUs (AMD EPYC).", "r²SCAN bands of the doped cell in VASP (32 atoms): 611 s on 32 vCPUs (AMD EPYC).", "r²SCAN stress of the doped cell in VASP (32 atoms): 821 s on 16 vCPUs (AMD EPYC).", "r²SCAN stress of the undoped cell in VASP (32 atoms): 718 s on 16 vCPUs (AMD EPYC).", "r²SCAN bands of the undoped cell in VASP (32 atoms): 715 s on 32 vCPUs (Intel Xeon).", "r²SCAN bands of the undoped cell with carriers in a uniform background in VASP (32 atoms): 478 s on 32 vCPUs (AMD EPYC).", "TASK bands of the doped cell in VASP (32 atoms): 452 s on 32 vCPUs (AMD EPYC).", "TASK bands of the undoped cell in VASP (32 atoms): 531 s on 32 vCPUs (Intel Xeon).", "TASK bands of the undoped cell with carriers in a uniform background in VASP (32 atoms): 555 s on 32 vCPUs (AMD EPYC).", "LAK bands of the doped cell in VASP (32 atoms): 426 s on 32 vCPUs (AMD EPYC).", "LAK bands of the undoped cell in VASP (32 atoms): 472 s on 32 vCPUs (Intel Xeon).", "LAK bands of the undoped cell with carriers in a uniform background in VASP (32 atoms): 356 s on 32 vCPUs (AMD EPYC).", "HSE06 bands of the doped cell in VASP (32 atoms): 3,289 s on 32 vCPUs (AMD EPYC).", "HSE06 bands of the undoped cell in VASP (32 atoms): 2,316 s on 32 vCPUs (Intel Xeon).", "HSE06 bands of the undoped cell with carriers in a uniform background in VASP (32 atoms): 2,280 s on 32 vCPUs (Intel Xeon)."]}